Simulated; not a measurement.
{"formula": "SrCa5Zn6", "space_group": "Cmmm", "property": "optical response and colour of a metal", "method": {"name": "r²SCAN", "program": "dft", "known_error": "In our tests on 21 metals, its reflectance near 633 nm missed the measured one by 4 percentage points in the median, but by 19 to 28 in copper, TiN and AuAl₂, and in an earlier test by 38 in VN."}, "notes": ["The spectrum is that of independent particles, without local fields or spin–orbit coupling. The free electrons' damping isn't calculated, but taken as 0.1 eV. The transitions between bands are smeared by 0.1 eV, and their lifetimes, which would smooth peaks and dips, are left out.", "A reflectance is a flat surface's at normal incidence, and the colour is that of its mirror reflection in daylight. They and ε are means over polarisations. The film is free-standing and has that mean ε, and the sunlight is AM1.5G. The sphere is far smaller than the wavelength, and a value for a range is a mean over photon energy. The dip is the lowest clear local minimum from 390 to 750 nm, and its place is only rough.", "The lowest plasmon is taken as the first energy at which ε₁ rises through zero with an ε₂ under 2, or under 5 if that zero is sharp. The strongest peak of energy loss can lie far higher. Over 8 eV ε₁ often grazes zero, so the plasmon can be many eV wide, and another zero could have counted. Its energy hasn't been tested against measurement."], "values": {"unscreened_plasma_energy_of_free_electrons_eV": 5.25, "least_unscreened_plasma_energy_over_polarisations_eV": 4.96, "polarisation_of_plasmon_and_onset": "along c", "lowest_plasmon_eV": 9.53, "interband_onset_eV": null, "reflectance_percent": {"450 nm": 58, "550 nm": 57, "633 nm": 46, "650 nm": 44}, "permittivity_at_633_nm": {"ε1": -1.5, "ε2": 10}, "dip_in_reflectance": {"wavelength_nm": 650, "reflectance_percent": 44}, "interband_ε2": {"0.5 eV": 61, "0.75 eV": 18, "1 eV": 9.1, "1.25 eV": 6.1, "1.5 eV": 4.9, "2 eV": 11, "3 eV": 5.2, "5 eV": 3.9}, "plasmonic_quality_−ε1/ε2_at_633_nm": 0.15, "colour_CIELAB": {"L*": 79, "a*": -6, "b*": -2, "C*": 6}, "sunlight_absorbed_by_an_opaque_piece_percent": 30, "daylight_through_a_10_nm_film_percent": 37, "width_of_hyperbolic_range_eV": 0.0, "absorption_of_a_small_sphere_in_water_um2_per_um3": {"400 to 700 nm": 33, "700 to 1350 nm": 7.4}, "mean_interband_ε2_from_800_to_2500_nm": 15}, "structure": {"cell": {"a": 5.231, "b": 15.701, "c": 7.366}, "sites": [["Sr", "2a", 0, 0, 0], ["Ca", "2d", 0, 0, 0.5], ["Ca", "4i", 0, 0.3323, 0], ["Ca", "4j", 0, 0.3349, 0.5], ["Zn", "4l", 0, 0.5, 0.2619], ["Zn", "8n", 0, 0.1708, 0.2581]], "relaxed_in": "r²SCAN", "starting_structure": "a calculated one from the Alexandria database"}, "ground_state": {"method": "r²SCAN", "program": "dft", "energy_above_hull_meV_per_atom": 36, "magnetic_order": "none"}, "notes_on_the_results": {"notes": ["The free electrons' plasma energy is 5.25 eV (5.0 along a, 5.3 along b and 5.5 along c). The plasmon is given for light polarised along c, where the crystal conducts best. With the transitions between bands, the lowest plasmon lies at 9.53 eV, where that polarisation's ε₁ rises through zero and ε₂, with the free electrons' part, is 0.68.", "Up to 8 eV, the mean ε₂ of the transitions between bands has local peaks of 12 at 2.1 eV and 2.2 at 7.3 eV. For light polarised along c, the ε₂ of the transitions between bands is already over 1 at 0.3 eV, the lowest energy that is looked at, so no onset is given. A clear window, in which it stays under 1 just above the plasmon, is looked for only where the plasmon lies under 5 eV.", "Between 0.5 and 5 eV, a small sphere of it in water absorbs with its most prominent peak at 1.80 eV, where its cross-section for each volume is 32 μm² per μm³ and ε is −4.2 + 5.9i. By 5 eV that cross-section has risen further, to 131. The sphere's plasmon needs ε₁ near −3.5 and a small ε₂."]}, "run_times": {"this_property": ["r²SCAN single point with independent-particle optics (12 atoms, 192 k-points, 96-point k-mesh for the optics, 182 bands, k·p interpolation between the k-points): 2.9 min on 4 vCPUs (AMD EPYC)."]}}